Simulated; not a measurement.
{"formula": "SnS", "space_group": "Cmcm", "property": "electric field gradients and quadrupole couplings", "method": {"name": "r²SCAN+rVV10", "program": "dft", "known_error": "In our tests on 74 crystals, 83 quadrupole couplings of various elements lay typically 10% from the measured ones, and within 25% four times in five, though small ones can be far off."}, "notes": ["The gradients are for atoms at rest. Vzz is the tensor's principal value of largest size. A coupling is the size of eQVzz/h, for the isotope's tabulated quadrupole moment Q (Stone, IAEA, INDC(NDS)-0833, 2021).", "Spin–orbit coupling is left out, which can move the gradients at and beside Sn. In our tests it moved some heavy elements' by next to nothing, and Bi's in Bi₂Se₃ by over half."], "caution": "The crystal's structure or ground state is in some doubt; see the notes after the results.", "values": {"sites": {"Sn": {"Vzz_1e21_V_per_m2": -18.6, "asymmetry": 0.77}, "S": {"Vzz_1e21_V_per_m2": -1.72, "asymmetry": 0.73, "Vzz_axis": "along c (towards a neighbouring Sn)", "isotope": "33S", "quadrupole_coupling_size_MHz": 2.88, "highest_NQR_line_MHz": 1.56}}}, "structure": {"cell": {"a": 3.718, "b": 11.406, "c": 5.657}, "sites": [["Sn", "4c", 0, 0.1469, 0.25], ["S", "4c", 0, 0.8035, 0.25]], "relaxed_in": "r²SCAN+rVV10", "starting_structure": "a calculated one from the Materials Project"}, "ground_state": {"method": "r²SCAN+rVV10", "program": "dft", "energy_above_hull_meV_per_atom": 111, "magnetic_order": "none"}, "notes_on_the_results": {"notes": ["By Löwdin's projections, S's p orbital along the axis of Vzz holds 1.58 electrons, and the two across it 1.52 each on average. These counts move charge from anions to cations, so they compare only between sites with like neighbours, and to about 0.03 electron. So small an imbalance says little about the gradient.", "The remaining notes are on the crystal's structure and ground state.", "The crystal lies 111 meV per atom above another structure of this formula, a measured one (COD 8104281) in space group Pnma.", "At its size, the gap in r²SCAN+rVV10 is typically 20 to 40% too narrow, by our tests, and can be under half the real one."]}, "run_times": {"this_property": ["r²SCAN+rVV10 single point with electric field gradients (4 atoms, 320 k-points): 4 s on 4 vCPUs (AMD EPYC).", "r²SCAN+rVV10 single point (4 atoms, 320 k-points): 5 s on 4 vCPUs (AMD EPYC).", "Together these used 36 vCPU-seconds."]}}